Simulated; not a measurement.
{"material": "amorphous Ti₀.₈Ta₀.₂O₂.₁ on Si", "family": "amorphous insulators on silicon, germanium and other cubic channels", "design": {"channel": "Si", "host": "Ti", "guest": "Ta", "share": 0.2, "nitrogen": 0}, "what": "one periodic stack of amorphous Ti₀.₈Ta₀.₂O₂.₁ and Si(001), with two interfaces", "formula": "Ta8Ti32O100Si88", "method": "A stack is periodic, with two abrupt interfaces on Si(001), and has no native oxide, interlayer, hydrogen or fixed charge. The insulator has just enough extra anions to take the electrons of the faces' cut bonds. The insulator was melted and quenched between the faces by the learned potential PET-MAD, with every mass set to 25 u, under restraints that keep the channel whole, its back bonds free of anions, the anions apart and the film unpolarised. Then r²SCAN relaxed it for up to about eight steps at one k-point, with the channel's inner planes held, and lined up the two sides by the potentials at their atoms. The insulator's edges are medians over 6 cells of the glass alone, which PET-MAD quenched and r²SCAN relaxed. They are from PBE0 with 1/ε∞ of exact exchange, in one snapshot of PET-MAD's zero-point and 300 K vibrations. The channel's edges are HSE06's at r²SCAN's lattice, with the valence edge raised as spin–orbit coupling raises r²SCAN's. The code is our DFT code, but for the channel's lattice and spin–orbit shift and the glass's ε∞, which are VASP's.", "check_against_measurements": {"summary": "This method failed its check, against internal photoemission from one group on 12 channels and photoemission from seven groups on silicon. Between channels, a change in the insulator's conduction edge over the channel's valence edge was 0.68 eV off (root mean square), where 0.5 was allowed and predicting no change gives 0.70. A change of insulator was 0.69 eV off for electrons, against 0.64, and 0.87 for holes, against 0.92. Without silica, both were about twice as far off as predicting no change. Against internal photoemission, the conduction edges of insulators other than silica lay 0.5 eV too low on silicon, on average, and 0.5 eV too high on germanium. Barriers for holes were 0.7 eV too high on average, and Al₂O₃'s and HfO₂'s on silicon 0.9 to 2.3 eV too high. Nine of the alloy channels weren't compared, SiGe among them. The channel's gap, which the barrier for electrons subtracts, is unchecked, as are the density, the permittivity and the bonds.", "properties": {}}, "caveats": ["The potential feels no long-range field, and it sets where the ions near the interface end up, and so the interface's dipole. Melting eight pairs again in r²SCAN moved their mean barriers by up to 0.7 eV, and the standard errors leave that out.", "A stack has a gap if r²SCAN gives it over 0.3 eV at its one k-point. The others are averaged in, and the mean is unsound if they are the majority.", "By our own rule, a cell is partly crystallised if its cations' strongest Bragg peak is over half a perfect crystal's. Glassy ones have 0.15 to 0.4 of it, and some lie between.", "The hybrid's gaps of these glasses can miss those of real films by about 2 eV either way. Silica's is 9.9 eV against a measured 8.9 (Afanas'ev and Stesmans, 2000)."], "against_photoemission": "This very pair wasn't compared. In the check's TiO₂ on Si, the barrier for holes is 1.13 eV above one group's measured value. This design may miss by another amount.", "this_stack": {"electron_barrier_ev": 0.291, "hole_barrier_ev": 3.457, "r2scan_gap_at_one_k_point_ev": 0.512}, "mean_of_all_stacks": {"electron_barrier_ev": 0.343, "hole_barrier_ev": 3.406, "percent_with_a_gap": 50.0}, "partly_crystallised": false, "strongest_bragg_peak_of_the_cations": 0.268, "mean_atom_of_the_channel_faces": {"bonds_to_insulator_anions": 2.0, "bonds_to_insulator_cations": 0.0, "bonds_along_the_face": 0.0, "share_with_under_four_bonds": 0.0}, "largest_force_left_ev_angstrom": 0.101, "quench_ps": 13.8, "structure_from_learned_potential": {"lattice_angstrom": [[10.88, 0.0, 0.0], [0.0, 10.88, 0.0], [0.0, 0.0, 33.008]], "sites_fractional": [["Si", 0.9684, 0.0016, 0.4115], ["Si", 0.2723, 0.2802, 0.4129], ["Si", 0.0185, 0.4898, 0.4092], ["Si", 0.2083, 0.7094, 0.4109], ["Si", 0.5199, 0.0015, 0.4085], ["Si", 0.7027, 0.2292, 0.4198], ["Si", 0.466, 0.4959, 0.4087], ["Si", 0.7773, 0.7783, 0.4124], ["Si", 0.1324, 0.3689, 0.366], ["Si", 0.3715, 0.1213, 0.3742], ["Si", 0.1154, 0.8773, 0.375], ["Si", 0.3579, 0.6255, 0.3659], ["Si", 0.6166, 0.3782, 0.3745], ["Si", 0.8565, 0.1364, 0.3721], ["Si", 0.6328, 0.871, 0.3676], ["Si", 0.8746, 0.6183, 0.3743], ["Si", 0.9949, 0.2464, 0.33], ["Si", 0.2463, 0.9972, 0.3321], ["Si", 0.9971, 0.7477, 0.3313], ["Si", 0.2467, 0.4968, 0.3254], ["Si", 0.4972, 0.2485, 0.3314], ["Si", 0.7509, 0.0028, 0.3282], ["Si", 0.498, 0.7482, 0.3293], ["Si", 0.747, 0.4981, 0.332], ["Si", 0.125, 0.125, 0.2884], ["Si", 0.375, 0.375, 0.2884], ["Si", 0.125, 0.625, 0.2884], ["Si", 0.375, 0.875, 0.2884], ["Si", 0.625, 0.125, 0.2884], ["Si", 0.875, 0.375, 0.2884], ["Si", 0.625, 0.625, 0.2884], ["Si", 0.875, 0.875, 0.2884], ["Si", 0.0, 0.0, 0.2472], ["Si", 0.25, 0.25, 0.2472], ["Si", 0.0, 0.5, 0.2472], ["Si", 0.25, 0.75, 0.2472], ["Si", 0.5, 0.0, 0.2472], ["Si", 0.75, 0.25, 0.2472], ["Si", 0.5, 0.5, 0.2472], ["Si", 0.75, 0.75, 0.2472], ["Si", 0.125, 0.375, 0.206], ["Si", 0.375, 0.125, 0.206], ["Si", 0.125, 0.875, 0.206], ["Si", 0.375, 0.625, 0.206], ["Si", 0.625, 0.375, 0.206], ["Si", 0.875, 0.125, 0.206], ["Si", 0.625, 0.875, 0.206], ["Si", 0.875, 0.625, 0.206], ["Si", 0.0, 0.25, 0.1648], ["Si", 0.25, 0.0, 0.1648], ["Si", 0.0, 0.75, 0.1648], ["Si", 0.25, 0.5, 0.1648], ["Si", 0.5, 0.25, 0.1648], ["Si", 0.75, 0.0, 0.1648], ["Si", 0.5, 0.75, 0.1648], ["Si", 0.75, 0.5, 0.1648], ["Si", 0.125, 0.125, 0.1236], ["Si", 0.375, 0.375, 0.1236], ["Si", 0.125, 0.625, 0.1236], ["Si", 0.375, 0.875, 0.1236], ["Si", 0.625, 0.125, 0.1236], ["Si", 0.875, 0.375, 0.1236], ["Si", 0.625, 0.625, 0.1236], ["Si", 0.875, 0.875, 0.1236], ["Si", 0.0046, 1.0, 0.0817], ["Si", 0.2489, 0.2484, 0.0807], ["Si", 0.004, 0.4993, 0.0831], ["Si", 0.2534, 0.7455, 0.0812], ["Si", 0.5029, 0.9994, 0.0795], ["Si", 0.7502, 0.2487, 0.0815], ["Si", 0.4988, 0.5061, 0.0823], ["Si", 0.744, 0.7522, 0.0821], ["Si", 0.1268, 0.3789, 0.0395], ["Si", 0.3771, 0.1266, 0.0379], ["Si", 0.1274, 0.869, 0.0408], ["Si", 0.3812, 0.6275, 0.0368], ["Si", 0.6261, 0.384, 0.0427], ["Si", 0.884, 0.1288, 0.04], ["Si", 0.6255, 0.8709, 0.0353], ["Si", 0.8751, 0.6261, 0.0454], ["Si", 0.9752, 0.2861, 0.9974], ["Si", 0.2667, 0.9769, 0.9996], ["Si", 0.9802, 0.7574, 0.0019], ["Si", 0.2744, 0.4797, 0.9976], ["Si", 0.4864, 0.2818, 0.0008], ["Si", 0.7887, 0.9737, 0.0014], ["Si", 0.4779, 0.771, 0.9889], ["Si", 0.7666, 0.4964, 0.002], ["O", 0.2905, 0.8571, 0.9042], ["Ti", 0.9525, 0.2849, 0.5647], ["O", 0.1129, 0.5997, 0.4253], ["Ti", 0.9005, 0.1596, 0.7518], ["O", 0.8746, 0.8709, 0.5168], ["Ti", 0.0786, 0.5697, 0.9233], ["O", 0.986, 0.2023, 0.6118], ["Ti", 0.7143, 0.9776, 0.6988], ["O", 0.0301, 0.7629, 0.8187], ["O", 0.22, 0.991, 0.8398], ["O", 0.8572, 0.7364, 0.7646], ["Ta", 0.7736, 0.4559, 0.774], ["Ti", 0.5034, 0.1967, 0.6724], ["O", 0.7235, 0.0661, 0.5094], ["Ti", 0.6646, 0.2339, 0.5193], ["Ti", 0.4882, 0.7965, 0.7171], ["Ta", 0.0072, 0.6408, 0.78], ["O", 0.4108, 0.5054, 0.8213], ["O", 0.1915, 0.0224, 0.9596], ["Ti", 0.1753, 0.9803, 0.5983], ["O", 0.5272, 0.8759, 0.5868], ["O", 0.691, 0.4931, 0.8913], ["O", 0.4886, 0.6551, 0.5976], ["O", 0.1989, 0.2491, 0.4552], ["Ti", 0.8961, 0.8703, 0.6212], ["Ti", 0.4457, 0.7481, 0.4621], ["O", 0.4611, 0.6825, 0.7528], ["Ti", 0.8119, 0.7213, 0.5048], ["Ti", 0.6031, 0.4996, 0.6772], ["O", 0.6282, 0.5516, 0.7979], ["O", 0.0208, 0.9502, 0.5809], ["O", 0.9741, 0.1826, 0.7032], ["Ti", 0.0421, 0.2495, 0.4733], ["O", 0.3892, 0.7956, 0.8322], ["O", 0.6362, 0.3945, 0.542], ["O", 0.877, 0.8868, 0.4244], ["O", 0.926, 0.5013, 0.7519], ["O", 0.9471, 0.4628, 0.912], ["O", 0.6462, 0.1277, 0.6914], ["O", 0.2179, 0.5385, 0.9579], ["Ti", 0.6698, 0.6489, 0.9153], ["O", 0.859, 0.3816, 0.9893], ["Ti", 0.2167, 0.4201, 0.6183], ["O", 0.4878, 0.1617, 0.6191], ["O", 0.3394, 0.1138, 0.8995], ["O", 0.0775, 0.4131, 0.5896], ["O", 0.7102, 0.5808, 0.966], ["O", 0.9599, 0.325, 0.8487], ["Ti", 0.5764, 0.4605, 0.8484], ["Ta", 0.0285, 0.5381, 0.5433], ["O", 0.799, 0.287, 0.7609], ["O", 0.6251, 0.8027, 0.8071], ["O", 0.2149, 0.5863, 0.635], ["O", 0.7258, 0.7322, 0.4564], ["Ta", 0.1884, 0.9984, 0.9022], ["O", 0.6777, 0.4994, 0.628], ["O", 0.5466, 0.6688, 0.6755], ["O", 0.2561, 0.075, 0.7735], ["Ti", 0.1536, 0.7988, 0.6958], ["O", 0.0199, 0.1496, 0.7896], ["O", 0.9446, 0.6184, 0.5], ["O", 0.2587, 0.8259, 0.5884], ["O", 0.3328, 0.3439, 0.5868], ["O", 0.0412, 0.3723, 0.5171], ["O", 0.1037, 0.6893, 0.7341], ["O", 0.539, 0.6435, 0.869], ["O", 0.6441, 0.8607, 0.7334], ["Ti", 0.1577, 0.1482, 0.819], ["O", 0.8417, 0.8974, 0.8308], ["O", 0.2826, 0.7463, 0.4519], ["O", 0.3747, 0.8802, 0.9856], ["O", 0.5724, 0.2447, 0.9613], ["O", 0.6078, 0.1046, 0.8869], ["Ti", 0.4158, 0.7711, 0.5678], ["O", 0.5091, 0.7294, 0.9413], ["O", 0.5039, 0.3651, 0.6772], ["O", 0.4811, 0.9037, 0.4435], ["Ta", 0.8582, 0.0297, 0.5408], ["O", 0.1771, 0.319, 0.6595], ["O", 0.7184, 0.2772, 0.4663], ["O", 0.871, 0.5467, 0.822], ["O", 0.5066, 0.1907, 0.531], ["O", 0.1071, 0.1526, 0.877], ["Ti", 0.847, 0.4363, 0.8636], ["O", 0.0709, 0.8055, 0.6439], ["Ti", 0.385, 0.7276, 0.887], ["Ti", 0.4002, 0.1952, 0.5741], ["Ti", 0.4578, 0.1672, 0.8687], ["Ta", 0.601, 0.7693, 0.6279], ["O", 0.8696, 0.4496, 0.5643], ["Ti", 0.9429, 0.8056, 0.8669], ["Ti", 0.0326, 0.2978, 0.8988], ["O", 0.0027, 0.0974, 0.4478], ["O", 0.3748, 0.3851, 0.4251], ["Ti", 0.5192, 0.6835, 0.8071], ["O", 0.8531, 0.9388, 0.668], ["O", 0.9885, 0.1531, 0.5254], ["O", 0.2484, 0.2905, 0.8233], ["O", 0.7515, 0.0392, 0.958], ["O", 0.9852, 0.6637, 0.5845], ["O", 0.1622, 0.4081, 0.89], ["O", 0.3727, 0.1239, 0.6966], ["Ti", 0.7697, 0.862, 0.7835], ["O", 0.7918, 0.7366, 0.8965], ["O", 0.8856, 0.8674, 0.9876], ["Ti", 0.1423, 0.6961, 0.6024], ["O", 0.0432, 0.6736, 0.8857], ["O", 0.3216, 0.8348, 0.6914], ["O", 0.6921, 0.4875, 0.7226], ["O", 0.2848, 0.6041, 0.8806], ["O", 0.2712, 0.0838, 0.5692], ["O", 0.4104, 0.9197, 0.754], ["O", 0.1847, 0.6077, 0.5516], ["Ti", 0.3593, 0.9551, 0.8079], ["Ti", 0.29, 0.0058, 0.7239], ["O", 0.7954, 0.2179, 0.5596], ["O", 0.5017, 0.5963, 0.4435], ["O", 0.4876, 0.3324, 0.8701], ["O", 0.7169, 0.6515, 0.543], ["O", 0.1406, 0.5348, 0.8061], ["O", 0.6099, 0.1113, 0.4245], ["O", 0.7693, 0.7517, 0.6216], ["O", 0.0327, 0.9206, 0.8947], ["O", 0.1286, 0.9413, 0.719], ["O", 0.82, 0.2611, 0.9069], ["O", 0.45, 0.7502, 0.5152], ["O", 0.8082, 0.0138, 0.7489], ["O", 0.3792, 0.3758, 0.9853], ["O", 0.7963, 0.9734, 0.5906], ["Ta", 0.2518, 0.4627, 0.8404], ["Ti", 0.071, 0.1895, 0.6586], ["O", 0.981, 0.3761, 0.4401], ["Ti", 0.711, 0.5044, 0.5719], ["O", 0.4617, 0.0715, 0.8228], ["O", 0.019, 0.6721, 0.9648], ["O", 0.1674, 0.0545, 0.6474], ["Ta", 0.6958, 0.1734, 0.9284], ["O", 0.583, 0.8996, 0.6644], ["O", 0.7132, 0.3703, 0.8282], ["O", 0.0325, 0.249, 0.9541]]}, "structure_after_r2scan": {"lattice_angstrom": [[10.88, 0.0, 0.0], [0.0, 10.88, 0.0], [0.0, 0.0, 33.008]], "sites_fractional": [["Si", 0.9695, 0.0005, 0.4114], ["Si", 0.2767, 0.2816, 0.4121], ["Si", 0.0233, 0.4915, 0.4087], ["Si", 0.2108, 0.7108, 0.4108], ["Si", 0.5235, 0.0016, 0.4096], ["Si", 0.7064, 0.2272, 0.4192], ["Si", 0.4667, 0.4977, 0.4088], ["Si", 0.7823, 0.7768, 0.4132], ["Si", 0.135, 0.3689, 0.3659], ["Si", 0.3744, 0.1205, 0.3749], ["Si", 0.1176, 0.878, 0.3754], ["Si", 0.3594, 0.6264, 0.366], ["Si", 0.6186, 0.3791, 0.3756], ["Si", 0.8579, 0.135, 0.3721], ["Si", 0.6351, 0.8702, 0.3689], ["Si", 0.8764, 0.618, 0.3746], ["Si", 0.9957, 0.2466, 0.3298], ["Si", 0.2478, 0.998, 0.3321], ["Si", 0.9984, 0.7485, 0.3315], ["Si", 0.248, 0.4979, 0.3252], ["Si", 0.4986, 0.2491, 0.3318], ["Si", 0.7508, 0.002, 0.3282], ["Si", 0.4995, 0.7496, 0.3295], ["Si", 0.7479, 0.4983, 0.332], ["Si", 0.125, 0.125, 0.2884], ["Si", 0.375, 0.375, 0.2884], ["Si", 0.125, 0.625, 0.2884], ["Si", 0.375, 0.875, 0.2884], ["Si", 0.625, 0.125, 0.2884], ["Si", 0.875, 0.375, 0.2884], ["Si", 0.625, 0.625, 0.2884], ["Si", 0.875, 0.875, 0.2884], ["Si", 0.0, 0.0, 0.2472], ["Si", 0.25, 0.25, 0.2472], ["Si", 0.0, 0.5, 0.2472], ["Si", 0.25, 0.75, 0.2472], ["Si", 0.5, 0.0, 0.2472], ["Si", 0.75, 0.25, 0.2472], ["Si", 0.5, 0.5, 0.2472], ["Si", 0.75, 0.75, 0.2472], ["Si", 0.125, 0.375, 0.206], ["Si", 0.375, 0.125, 0.206], ["Si", 0.125, 0.875, 0.206], ["Si", 0.375, 0.625, 0.206], ["Si", 0.625, 0.375, 0.206], ["Si", 0.875, 0.125, 0.206], ["Si", 0.625, 0.875, 0.206], ["Si", 0.875, 0.625, 0.206], ["Si", 0.0, 0.25, 0.1648], ["Si", 0.25, 0.0, 0.1648], ["Si", 0.0, 0.75, 0.1648], ["Si", 0.25, 0.5, 0.1648], ["Si", 0.5, 0.25, 0.1648], ["Si", 0.75, 0.0, 0.1648], ["Si", 0.5, 0.75, 0.1648], ["Si", 0.75, 0.5, 0.1648], ["Si", 0.125, 0.125, 0.1236], ["Si", 0.375, 0.375, 0.1236], ["Si", 0.125, 0.625, 0.1236], ["Si", 0.375, 0.875, 0.1236], ["Si", 0.625, 0.125, 0.1236], ["Si", 0.875, 0.375, 0.1236], ["Si", 0.625, 0.625, 0.1236], ["Si", 0.875, 0.875, 0.1236], ["Si", 0.0038, 0.0009, 0.0817], ["Si", 0.2487, 0.2483, 0.0815], ["Si", 0.0041, 0.4986, 0.0838], ["Si", 0.2541, 0.7457, 0.0817], ["Si", 0.5025, 0.9989, 0.0802], ["Si", 0.7511, 0.2481, 0.0816], ["Si", 0.5008, 0.5045, 0.0824], ["Si", 0.7421, 0.7538, 0.0833], ["Si", 0.1275, 0.3788, 0.0404], ["Si", 0.3753, 0.1252, 0.0392], ["Si", 0.1278, 0.8695, 0.0414], ["Si", 0.3836, 0.6282, 0.0378], ["Si", 0.6275, 0.3814, 0.0424], ["Si", 0.8831, 0.1293, 0.0392], ["Si", 0.6264, 0.8726, 0.0361], ["Si", 0.8717, 0.6258, 0.0482], ["Si", 0.98, 0.2846, 0.9982], ["Si", 0.2709, 0.9737, 0.0009], ["Si", 0.9749, 0.7591, 0.0062], ["Si", 0.2761, 0.4812, 0.0004], ["Si", 0.4817, 0.2798, 0.003], ["Si", 0.7861, 0.9749, 0.0012], ["Si", 0.4827, 0.7696, 0.991], ["Si", 0.772, 0.4942, 0.0037], ["O", 0.3027, 0.8478, 0.9046], ["Ti", 0.9697, 0.2784, 0.5645], ["O", 0.1167, 0.6005, 0.4259], ["Ti", 0.9213, 0.152, 0.7531], ["O", 0.8834, 0.8639, 0.5198], ["Ti", 0.0784, 0.5721, 0.931], ["O", 0.0044, 0.1962, 0.6127], ["Ti", 0.7299, 0.9706, 0.7009], ["O", 0.047, 0.7337, 0.8237], ["O", 0.2341, 0.9772, 0.8391], ["O", 0.883, 0.7217, 0.7682], ["Ta", 0.7918, 0.4456, 0.7767], ["Ti", 0.5177, 0.1892, 0.673], ["O", 0.7354, 0.0622, 0.5107], ["Ti", 0.6792, 0.2299, 0.5187], ["Ti", 0.5082, 0.7881, 0.7183], ["Ta", 0.0314, 0.6168, 0.7836], ["O", 0.4386, 0.5068, 0.8187], ["O", 0.2005, 0.0184, 0.9594], ["Ti", 0.1923, 0.9802, 0.5982], ["O", 0.5449, 0.8699, 0.5883], ["O", 0.7065, 0.4955, 0.8908], ["O", 0.4966, 0.6521, 0.6001], ["O", 0.2028, 0.2461, 0.4544], ["Ti", 0.9102, 0.8706, 0.6231], ["Ti", 0.4459, 0.7488, 0.4628], ["O", 0.4852, 0.6789, 0.7555], ["Ti", 0.8209, 0.7149, 0.506], ["Ti", 0.6206, 0.4921, 0.679], ["O", 0.6585, 0.554, 0.8008], ["O", 0.0382, 0.9387, 0.5832], ["O", 0.9937, 0.1776, 0.7044], ["Ti", 0.0467, 0.2483, 0.4717], ["O", 0.412, 0.7917, 0.8334], ["O", 0.6537, 0.3877, 0.5445], ["O", 0.8794, 0.8866, 0.4262], ["O", 0.9436, 0.4884, 0.7529], ["O", 0.9681, 0.452, 0.9106], ["O", 0.6581, 0.1192, 0.6934], ["O", 0.2227, 0.5406, 0.9592], ["Ti", 0.6852, 0.647, 0.9163], ["O", 0.8714, 0.3878, 0.9898], ["Ti", 0.2349, 0.4152, 0.6186], ["O", 0.5029, 0.1549, 0.6196], ["O", 0.3512, 0.1078, 0.8994], ["O", 0.1004, 0.4043, 0.5885], ["O", 0.7206, 0.5776, 0.9661], ["O", 0.9623, 0.289, 0.8562], ["Ti", 0.5916, 0.4577, 0.849], ["Ta", 0.0435, 0.5345, 0.5439], ["O", 0.8171, 0.2755, 0.7637], ["O", 0.6512, 0.8043, 0.8091], ["O", 0.2294, 0.5803, 0.6357], ["O", 0.7367, 0.7265, 0.4582], ["Ta", 0.2026, 0.9896, 0.9028], ["O", 0.695, 0.4996, 0.6298], ["O", 0.5616, 0.6595, 0.6773], ["O", 0.2709, 0.0637, 0.7729], ["Ti", 0.1681, 0.7849, 0.6985], ["O", 0.0408, 0.1489, 0.7907], ["O", 0.9568, 0.6155, 0.5019], ["O", 0.2731, 0.8249, 0.5915], ["O", 0.3562, 0.3457, 0.5879], ["O", 0.0483, 0.3666, 0.5177], ["O", 0.1274, 0.6759, 0.7389], ["O", 0.559, 0.6463, 0.8702], ["O", 0.6667, 0.8486, 0.7341], ["Ti", 0.1805, 0.1353, 0.8195], ["O", 0.874, 0.889, 0.8309], ["O", 0.2837, 0.7495, 0.4525], ["O", 0.3781, 0.8773, 0.9861], ["O", 0.558, 0.2349, 0.9624], ["O", 0.6, 0.1174, 0.884], ["Ti", 0.4285, 0.7688, 0.5693], ["O", 0.5185, 0.7272, 0.943], ["O", 0.5207, 0.3575, 0.6781], ["O", 0.4859, 0.9042, 0.4455], ["Ta", 0.8715, 0.0261, 0.5413], ["O", 0.1964, 0.3114, 0.6594], ["O", 0.7297, 0.2737, 0.4664], ["O", 0.8951, 0.5146, 0.8244], ["O", 0.5203, 0.1883, 0.5315], ["O", 0.1289, 0.1422, 0.8763], ["Ti", 0.8562, 0.4082, 0.8688], ["O", 0.0807, 0.7916, 0.6476], ["Ti", 0.4041, 0.7218, 0.8889], ["Ti", 0.4171, 0.195, 0.5746], ["Ti", 0.4483, 0.1782, 0.865], ["Ta", 0.6156, 0.7616, 0.629], ["O", 0.8874, 0.4433, 0.5671], ["Ti", 0.9613, 0.7948, 0.8702], ["Ti", 0.0644, 0.291, 0.9006], ["O", 0.0014, 0.0966, 0.4485], ["O", 0.3756, 0.3879, 0.4263], ["Ti", 0.5454, 0.684, 0.8093], ["O", 0.8694, 0.9383, 0.6702], ["O", 0.0053, 0.1431, 0.5271], ["O", 0.2918, 0.2657, 0.8273], ["O", 0.7444, 0.0333, 0.9572], ["O", 0.9989, 0.6495, 0.5874], ["O", 0.1956, 0.3881, 0.8901], ["O", 0.3866, 0.1168, 0.6968], ["Ti", 0.7988, 0.8521, 0.7846], ["O", 0.8133, 0.7308, 0.898], ["O", 0.8837, 0.8672, 0.9887], ["Ti", 0.154, 0.6918, 0.6043], ["O", 0.075, 0.6787, 0.8929], ["O", 0.3348, 0.8212, 0.6936], ["O", 0.7091, 0.4782, 0.7243], ["O", 0.3162, 0.5904, 0.8804], ["O", 0.2847, 0.0872, 0.5696], ["O", 0.432, 0.9159, 0.7534], ["O", 0.1969, 0.6098, 0.5523], ["Ti", 0.3776, 0.9468, 0.808], ["Ti", 0.3068, 0.9943, 0.7237], ["O", 0.8126, 0.2141, 0.5595], ["O", 0.5031, 0.5993, 0.4439], ["O", 0.4796, 0.3472, 0.8721], ["O", 0.7275, 0.6453, 0.5452], ["O", 0.1683, 0.5093, 0.8091], ["O", 0.6117, 0.1118, 0.4269], ["O", 0.7852, 0.7507, 0.6226], ["O", 0.0444, 0.9174, 0.8962], ["O", 0.144, 0.929, 0.7206], ["O", 0.7903, 0.2788, 0.9111], ["O", 0.457, 0.7466, 0.5169], ["O", 0.8293, 0.0054, 0.7499], ["O", 0.3772, 0.3758, 0.9869], ["O", 0.8145, 0.9773, 0.5929], ["Ta", 0.2891, 0.4479, 0.8428], ["Ti", 0.0888, 0.1836, 0.6591], ["O", 0.987, 0.3787, 0.4408], ["Ti", 0.7295, 0.4979, 0.5735], ["O", 0.4716, 0.0678, 0.8221], ["O", 0.0076, 0.6651, 0.97], ["O", 0.1827, 0.046, 0.6486], ["Ta", 0.6805, 0.1693, 0.929], ["O", 0.5949, 0.8898, 0.6663], ["O", 0.7169, 0.3576, 0.8292], ["O", 0.0386, 0.2458, 0.9545]]}, "definitions": "The barrier for holes is the channel's valence edge less the insulator's, and that for electrons is the insulator's conduction edge less the channel's. By our own rule, the glass's valence edge passes over one filled level for every 20 anions, which in oxides usually puts it 0.2 to 0.7 eV under the highest, and with nitrogen can put it further. Its conduction edge passes over up to as many empty levels that are spread over fewer than ten atoms.", "run_times": ["r²SCAN and HSE06 on the channel's crystal in our DFT code (8 atoms): 26 s on 16 vCPUs (Intel Xeon).", "melt, quench and vibrations of the glass with PET-MAD, 6 runs (93 atoms): 1,829 to 2,070 s each on 4 vCPUs (AMD EPYC).", "r²SCAN relaxation of the glass in our DFT code, 6 runs (93 atoms): 192 to 493 s each on 16 vCPUs (AMD EPYC, Intel Xeon).", "levels of the glass in our DFT code, once with HSE06 and twice with dielectric-dependent PBE0, 6 runs (93 atoms): 245 to 669 s each on 16 vCPUs (AMD EPYC, Intel Xeon).", "melt and quench of the insulator on the channel with PET-MAD, 10 runs (228 atoms): 620 to 2,081 s each on 16 vCPUs (AMD EPYC, Intel Xeon).", "r²SCAN relaxation of the stack in our DFT code, 10 runs (228 atoms): 152 to 495 s each on 16 vCPUs (AMD EPYC, Intel Xeon)."]}